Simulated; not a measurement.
{"formula": "CsKBi2O4", "space_group": "C2", "property": "Bader charges", "method": {"name": "r²SCAN, with Bader's analysis of the density", "program": "our DFT code", "known_error": "In our tests on over 100 crystals, our DFT code's and VASP's mean charges of an element differed by 0.01 e in the median, and by about 0.3 e at most, in perchlorates, where our DFT code's match a calculation with all the electrons."}, "notes": ["A Bader charge is not an oxidation state: in a salt it's usually smaller, and in an alloy it also counts how the atoms share the space.", "Our own script averages the atoms' charges, and gives any maximum of the density on a bond between two like atoms of a non-metal or metalloid to those atoms.", "The values leave out spin–orbit coupling.", "The remaining notes are on the crystal's structure and ground state.", "With spin–orbit coupling a gap in r²SCAN is usually too narrow, so it needn't be nearer the real one than the gap without."], "values": {"mean_charges_e": {"Cs": 0.82, "K": 0.86, "Bi": 1.69, "O": -1.27}, "mean_basin_volumes_Å3": {"Cs": 33.8, "K": 21.9, "Bi": 26.5, "O": 17.5}}, "structure": {"cell": {"a": 8.121, "b": 8.906, "c": 5.963, "beta": 123.96}, "sites": [["Cs", "2a", 0, 0, 0], ["K", "2b", 0, 0.2687, 0.5], ["Bi", "2a", 0, 0.5499, 0], ["Bi", "2b", 0, 0.7366, 0.5], ["O", "4c", 0.1809, 0.5895, 0.4605], ["O", "4c", 0.1842, 0.699, 0.9696]], "relaxed_in": "r²SCAN", "starting_structure": "a calculated one from the Open Quantum Materials Database"}, "ground_state": {"method": "r²SCAN", "program": "our DFT code", "energy_above_hull_meV_per_atom": 28, "magnetic_order": "none"}, "notes_on_the_results": {"notes": ["The remaining notes are on the crystal's structure and ground state.", "Without spin–orbit coupling, a wide gap in r²SCAN of an oxide of Bi is typically within about 10% of the measured edge of absorption."]}, "run_times": {"this_property": ["Our DFT code, r²SCAN single point with Bader charges (8 atoms, 252 k-points): 21 s on 4 vCPUs (Intel Xeon)."]}}